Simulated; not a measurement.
{"formula": "InV3O9", "space_group": "C2/c", "property": "refractive index and optical absorption", "method": {"name": "r²SCAN by independent particles, moved to HSE06's gap, without excitons, local fields, phonons or spin–orbit coupling", "program": "dft", "known_error": "In our tests on 54 crystals with direct gaps over 1.2 eV, it missed the refractive index measured below the gap by 3% on average, while Abbe numbers were about a quarter too high, and absorption near the edge was often only half the measured."}, "notes": ["The onsets share the error of HSE06's gap. In our tests on 35 oxides of early transition metals to which it gave over 4 eV, HSE06's gap was always wider than the measured one, mostly an edge of absorption, by 1.0 eV on average.", "Coordinates of k are in the reciprocal axes of the conventional cell.", "The remaining notes are on the crystal's structure and ground state.", "In our tests on thirteen oxides of pentavalent V, the gap in r²SCAN was from 13% narrower than the measured one to 30% wider, and more often wider."], "structure": {"cell": {"a": 14.443, "b": 7.193, "c": 10.341, "beta": 125.92}, "sites": [["In", "4c", 0.25, 0.25, 0], ["V", "4e", 0, 0.4651, 0.25], ["V", "8f", 0.1159, 0.1016, 0.1773], ["O", "4a", 0, 0, 0], ["O", "8f", 0.0692, 0.3217, 0.193], ["O", "8f", 0.0967, 0.4039, 0.9025], ["O", "8f", 0.1534, 0.0296, 0.8324], ["O", "8f", 0.2252, 0.1266, 0.1666]], "relaxed_in": "r²SCAN", "starting_structure": "a calculated one from the Alexandria database"}, "values": {"refractive_index_at_long_wavelengths": 1.93, "electronic_permittivity": 3.74, "refractive_index_at_589_nm": 2.0, "refractive_index_at_589_nm_by_polarisation": {"along b": 1.99, "at 26° from a": 2.01, "at 62° from c": 2.01}, "birefringence_at_long_wavelengths": 0.027, "birefringence_at_589_nm": 0.024, "abbe_number": 19, "onset_of_direct_absorption_at_1_per_μm_eV": 4.3, "onset_above_band_gap_eV": 0.09, "onset_of_direct_absorption_at_10_per_μm_eV": 4.45, "direct_absorption_at_589_nm_per_μm": 0, "efficiency_of_an_ideal_solar_cell_0.5_μm_thick_by_direct_absorption_percent": 0.0}, "ground_state": {"method": "r²SCAN", "program": "dft", "energy_above_hull_meV_per_atom": 0, "magnetic_order": "none"}, "notes_on_the_results": {"notes": ["Every transition is moved up by 1.16 eV, which makes the least direct gap 4.25 eV, as in HSE06. The band gap in HSE06 is 4.20 eV, and without phonons nothing is absorbed between the two.", "The transition across r²SCAN's least direct gap, at the zone-boundary point k = (1, 0, 0), is weak: its Kane energy 2|p|²/m is 0.02 eV, as a mean over polarisations. The first transition at that point whose mean Kane energy is 1 eV or more lies 0.92 eV higher.", "Some polarisation reaches 1 per μm at 4.28 eV, and at 4.47 eV all of them do, a spread of 0.19 eV. The first polarisation lies at 9° from c and the last at 24° from a, 87° apart.", "Up to 11 eV, the mean ε₂, smoothed, has peaks of 4.6 at 5.2 eV, 4.6 at 5.8 eV, 4.0 at 8.4 eV and 3.6 at 9.6 eV."]}, "run_times": {"this_property": ["HSE06 single point with band energies (26 atoms, 16 k-points, bands at 2 k-points): 30 s on 16 vCPUs (AMD EPYC).", "r²SCAN single point with independent-particle optics (26 atoms, 45 k-points, 118 empty bands): 11 min on 4 vCPUs (AMD EPYC).", "r²SCAN single point with independent-particle optics (26 atoms, 45 k-points, 1 k-point for the optics, 74 empty bands): 18 s on 16 vCPUs (AMD EPYC).", "Together these used 55 vCPU-minutes."]}}